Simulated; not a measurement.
{"material": "amorphous Ge₄₉In₁₃Te₃₈", "family": "selector and phase-change alloys", "design": {"base": "Ge", "second": "Te", "second_percent": 38, "third": "In", "third_percent": 13, "fourth": null, "fourth_percent": 0}, "nominal_atomic_percent": {"Ge": 49.0, "In": 13.0, "Te": 38.0}, "method": "One cell of this glass, which learned potentials quenched from the melt and DFT then relaxed. One cell's values scatter about the glass's. The melts were cooled under a load, which was chosen to bring six trial glasses near their measured densities. So fast a quench leaves more disorder than a real glass has, and the composition may really crystallise or unmix. The cells were relaxed in r²SCAN+rVV10 at one k-point, without spin, first by VASP and then more tightly by our DFT code, which moved this cell's atoms by up to 1.45 Å. The density, the neighbours, the spectrum and HSE06's levels are our DFT code's, of the cells as it left them. The moduli, the formation energy and any dielectric constant are VASP's, of the cells as VASP had left them. A cell counts as relaxed if no force is over 0.15 eV/Å. A learned potential proposes how the ions follow a strain or a field, and directions in which it slides are pinned. That can leave one cell's modulus a fifth too high. The moduli are Voigt's averages, an upper bound. Neighbours are counted within 0.4 Å of the sum of their covalent radii but not across four-membered rings, and their means are over the atoms. The mean bond length averages each kind of bond's median. The formation energy is from the elements' crystals and molecules, whose runs had their own cutoff and k-meshes, with no correction. The electrons' responses are plain r²SCAN's. The spectrum is our DFT code's, of independent electrons on a 2×2×2 mesh, with the empty bands raised by HSE06's shift. Tauc's line is fitted where α is 100,000 to 400,000 per cm. The index is at 1550 nm, from that spectrum alone. The index leaves out the defects' absorption, below the Tauc gap or under 0.25 eV in r²SCAN. A nearly gapless cell's index can be a fifth from the others'. In plain r²SCAN this cell's gap is 0.37 eV at Γ, but 0.07 eV on the spectrum's mesh, so a gap at Γ overstates its band gap.", "check_against_measurements": {"summary": "Against measurements on chalcogenide films and glasses, this method's mean error, and its root-mean-square error in a change, were: density 3% low and 4% (32 cases, and 1 with no value); Young's modulus 14% low and 20% (32 cases); index 7% high and 11% (18 cases); dielectric constant κ 4% high and 24% (8 cases, and 2 with no value); Tauc gap 22% low and 29% (27 cases). Over amorphous materials of all sorts, they were 1% high and 2% for 50 bond lengths, and 1% high and 13% for 53 coordination numbers. Between like materials the Tauc gap did no better than predicting no change. There were too few cases to judge dielectric constant κ. No formation energy or thermal conductivity was compared. The check didn't have our DFT code's relaxation, spectra and levels, so the errors with those are untested.", "properties": {"density": {"bar": "met", "least_change_taken_as_resolved": "10%"}, "Young's modulus": {"bar": "missed, with an error in a change of 20%, against a bar of 13% and 44% for predicting no change", "least_change_taken_as_resolved": "22%"}, "refractive index": {"bar": "missed, with an error in a change of 11%, against a bar of 3.5% and 22% for predicting no change", "least_change_taken_as_resolved": "13%"}, "mean bond length": {"bar": "missed, with an error in a change of 2.7% among films, against a bar of 2% and 22% for predicting no change", "least_change_taken_as_resolved": "4%"}, "mean coordination number": {"bar": "missed, with an error in a change of 13% (15% among films), against a bar of 10% and 69% for predicting no change", "least_change_taken_as_resolved": "17%"}}, "failed": {"Tauc gap, between like materials": "an error in a change of 29%, against a bar of 9% and 24% for predicting no change"}}, "atoms_in_the_cell": {"Ge": 50, "In": 14, "Te": 39}, "density_g_per_cm3": 5.655, "youngs_modulus_gpa": null, "mean_coordination": 3.398, "mean_bond_length_angstrom": 2.679, "formation_energy_ev_per_atom": 0.01, "refractive_index": 4.708, "tauc_gap_ev": 0.338, "bulk_modulus_gpa": null, "shear_modulus_gpa": null, "hse06_gap_between_levels_at_gamma_ev": 0.552, "failures": ["It gave no response to a field. As VASP had left it, its gap in r²SCAN is under 0.25 eV, which is too narrow for a finite field."], "structure_from_the_learned_potential": {"cubic_cell_side_angstrom": 14.532, "positions_angstrom": {"Ge": [[1.99, 0.749, 11.758], [2.597, 1.449, 1.185], [3.111, 10.833, 3.784], [0.043, 1.971, 12.69], [8.365, 4.144, 3.282], [10.845, 8.306, 2.066], [2.682, 4.305, 9.624], [3.035, 1.794, 9.774], [5.755, 13.374, 2.134], [14.079, 7.466, 4.725], [7.885, 0.035, 2.829], [6.214, 8.391, 12.158], [12.973, 8.616, 0.754], [1.682, 6.976, 13.861], [1.864, 9.93, 1.822], [12.406, 10.095, 7.71], [3.528, 0.486, 13.648], [7.011, 10.765, 11.767], [12.855, 0.201, 13.261], [2.987, 4.903, 13.707], [0.046, 6.781, 1.137], [9.957, 8.055, 10.127], [14.039, 10.88, 1.374], [13.546, 3.366, 10.858], [4.654, 5.18, 1.021], [0.651, 12.563, 8.888], [9.605, 0.649, 5.978], [1.368, 13.018, 11.195], [8.52, 5.608, 6.868], [13.825, 6.465, 8.231], [0.356, 5.292, 10.163], [8.042, 1.948, 4.432], [6.602, 4.683, 10.785], [7.865, 6.775, 11.144], [4.175, 5.093, 11.467], [10.842, 4.583, 3.405], [11.26, 3.766, 7.564], [1.26, 3.207, 14.523], [2.89, 9.16, 14.146], [1.296, 7.783, 2.969], [14.104, 2.692, 3.529], [10.045, 10.553, 3.064], [1.285, 9.21, 10.648], [0.402, 7.194, 11.797], [1.766, 14.444, 3.024], [14.308, 9.549, 6.186], [11.574, 7.759, 8.054], [10.311, 7.211, 5.961], [14.257, 4.368, 1.6], [11.709, 6.863, 3.921]], "In": [[4.499, 8.652, 7.807], [2.96, 11.1, 12.092], [7.742, 12.05, 14.091], [11.11, 5.694, 13.471], [7.397, 5.043, 0.93], [11.219, 11.746, 11.6], [4.631, 4.42, 5.078], [5.246, 13.715, 8.465], [5.843, 1.702, 13.778], [6.673, 11.14, 5.079], [12.974, 14.033, 8.916], [11.146, 13.888, 0.654], [6.954, 3.463, 8.237], [13.511, 13.429, 4.975]], "Te": [[3.965, 7.687, 10.885], [5.063, 11.285, 10.05], [5.341, 8.276, 0.119], [0.154, 5.274, 6.05], [11.712, 3.708, 0.972], [4.272, 12.608, 14.24], [4.256, 5.36, 7.748], [1.6, 11.445, 5.871], [13.44, 10.625, 10.085], [13.806, 0.533, 1.999], [5.627, 1.42, 10.192], [12.52, 8.039, 12.658], [13.531, 2.313, 8.399], [4.38, 13.108, 4.4], [7.079, 6.047, 4.613], [9.266, 9.673, 5.536], [7.665, 7.634, 8.516], [12.797, 10.564, 3.783], [11.694, 2.582, 5.011], [7.571, 13.096, 7.026], [8.319, 0.357, 0.162], [9.443, 1.916, 8.412], [14.282, 12.519, 13.205], [2.627, 0.066, 7.803], [6.985, 10.986, 2.109], [7.742, 3.6, 12.934], [10.557, 11.173, 14.259], [11.197, 0.002, 11.15], [1.306, 8.25, 8.137], [4.909, 2.566, 1.966], [9.095, 7.272, 0.185], [2.912, 5.559, 3.097], [10.31, 13.668, 3.373], [11.292, 12.432, 7.183], [11.039, 4.093, 11.169], [1.634, 1.9, 4.882], [9.059, 10.678, 10.029], [5.808, 1.977, 5.832], [4.807, 8.996, 4.565]]}}, "structure_relaxed_by_dft": {"cubic_cell_side_angstrom": 14.422, "positions_angstrom": {"Ge": [[2.243, 0.89, 11.553], [2.739, 1.595, 1.165], [2.965, 10.804, 3.638], [0.217, 2.034, 12.513], [8.284, 4.148, 3.381], [10.605, 8.25, 1.975], [2.423, 4.212, 9.348], [3.498, 1.959, 9.658], [5.835, 13.353, 2.151], [13.882, 7.471, 4.593], [7.883, 0.084, 3.046], [6.19, 8.028, 12.138], [12.72, 8.571, 0.669], [1.529, 7.005, 13.606], [1.635, 9.953, 1.717], [12.326, 10.172, 7.596], [3.652, 0.551, 13.558], [7.006, 10.436, 11.65], [12.91, 0.329, 13.267], [2.908, 4.988, 13.514], [14.336, 6.762, 0.963], [9.957, 7.881, 10.035], [13.729, 10.878, 1.242], [13.442, 3.433, 10.791], [4.547, 5.758, 0.798], [0.849, 12.635, 8.728], [9.626, 0.804, 6.103], [1.504, 13.06, 11.056], [8.527, 5.504, 6.782], [13.645, 6.584, 8.101], [0.236, 5.385, 10.006], [7.98, 2.021, 4.636], [6.283, 4.522, 10.743], [7.855, 6.421, 11.019], [3.89, 4.969, 11.24], [10.807, 4.483, 3.426], [11.053, 3.905, 7.611], [1.319, 3.269, 14.391], [2.691, 9.167, 13.978], [1.161, 7.756, 2.799], [14.105, 3.052, 3.726], [9.923, 10.534, 3.035], [1.274, 9.273, 10.432], [0.276, 7.304, 11.57], [1.863, 0.035, 2.92], [14.052, 9.634, 5.888], [11.447, 7.867, 7.924], [10.152, 7.252, 5.871], [14.195, 4.377, 1.521], [11.538, 6.88, 3.842]], "In": [[4.522, 8.214, 7.613], [2.979, 11.071, 11.983], [7.586, 12.029, 13.866], [10.855, 5.668, 13.406], [6.884, 4.526, 1.138], [11.103, 11.706, 11.453], [4.302, 3.835, 4.83], [5.261, 13.272, 8.732], [6.078, 1.242, 12.975], [6.378, 10.942, 5.081], [13.039, 14.065, 8.848], [11.2, 13.812, 0.773], [6.43, 2.508, 8.93], [13.503, 13.689, 4.998]], "Te": [[3.947, 7.553, 10.771], [5.014, 10.728, 9.92], [5.113, 8.339, 0.318], [14.353, 5.262, 5.934], [11.646, 3.661, 0.916], [4.421, 12.504, 14.048], [4.0, 5.165, 7.479], [1.572, 11.415, 5.797], [13.379, 10.72, 9.952], [13.789, 0.805, 2.094], [7.043, 0.04, 10.6], [12.256, 8.053, 12.483], [13.399, 2.452, 8.313], [4.326, 13.002, 4.318], [6.817, 5.911, 4.698], [9.195, 9.721, 5.528], [7.618, 7.483, 8.464], [12.702, 10.788, 3.765], [11.551, 2.511, 5.204], [7.407, 12.647, 7.058], [8.306, 0.374, 0.323], [9.345, 2.006, 8.505], [0.041, 12.62, 13.203], [2.889, 0.076, 7.857], [7.126, 10.935, 2.094], [7.552, 3.603, 12.918], [10.439, 11.201, 14.099], [11.265, 0.068, 11.12], [1.303, 8.268, 7.972], [5.04, 2.372, 2.218], [8.845, 7.073, 0.378], [2.864, 5.635, 2.879], [10.292, 13.518, 3.493], [11.192, 12.536, 7.21], [10.922, 4.057, 11.087], [1.879, 1.938, 4.864], [9.042, 10.516, 9.899], [5.8, 1.719, 6.072], [4.586, 8.86, 4.319]]}}, "structure_as_vasp_had_left_it": {"cubic_cell_side_angstrom": 14.471, "positions_angstrom": {"Ge": [[2.129, 0.747, 11.631], [2.678, 1.544, 1.18], [2.947, 10.826, 3.713], [0.189, 2.022, 12.537], [8.431, 4.114, 3.354], [10.694, 8.183, 2.084], [2.638, 4.084, 9.335], [3.41, 1.683, 9.72], [5.768, 13.374, 2.132], [13.946, 7.431, 4.631], [7.879, 0.025, 2.98], [6.117, 8.228, 12.198], [12.785, 8.565, 0.759], [1.565, 7.019, 13.62], [1.645, 9.969, 1.763], [12.2, 10.124, 7.528], [3.54, 0.442, 13.62], [7.037, 10.593, 11.767], [12.91, 0.361, 13.345], [2.988, 4.998, 13.504], [14.454, 6.779, 0.969], [9.991, 7.911, 10.167], [13.77, 10.888, 1.32], [13.573, 3.479, 10.818], [4.677, 5.706, 0.752], [0.746, 12.603, 8.755], [9.626, 0.697, 6.171], [1.378, 12.981, 11.107], [8.398, 5.546, 6.855], [13.729, 6.479, 8.167], [0.431, 5.39, 10.053], [8.075, 1.953, 4.559], [6.478, 4.669, 10.736], [7.828, 6.679, 11.15], [4.04, 4.989, 11.23], [10.985, 4.33, 3.455], [11.077, 3.731, 7.68], [1.375, 3.26, 14.374], [2.688, 9.182, 14.063], [1.207, 7.758, 2.844], [14.027, 3.142, 3.651], [9.961, 10.446, 3.117], [1.242, 9.276, 10.454], [0.229, 7.305, 11.614], [1.817, 0.08, 3.029], [14.105, 9.535, 6.025], [11.509, 7.766, 8.019], [10.237, 7.147, 5.97], [14.294, 4.377, 1.44], [11.601, 6.746, 3.904]], "In": [[4.58, 8.322, 7.706], [2.94, 11.063, 12.038], [7.694, 12.16, 13.957], [10.994, 5.742, 13.416], [7.254, 4.854, 1.024], [11.38, 11.686, 11.714], [4.342, 3.879, 4.757], [5.27, 13.367, 8.494], [5.895, 1.614, 13.609], [6.427, 10.948, 5.046], [13.008, 14.073, 8.951], [11.296, 13.897, 0.922], [6.907, 3.422, 8.297], [13.414, 13.651, 4.94]], "Te": [[3.911, 7.603, 10.792], [5.06, 10.941, 10.004], [5.129, 8.376, 0.324], [0.049, 5.232, 5.967], [11.737, 3.691, 0.829], [4.394, 12.504, 14.106], [4.206, 5.145, 7.462], [1.48, 11.444, 5.84], [13.374, 10.642, 9.868], [13.826, 0.821, 2.022], [5.989, 0.962, 10.311], [12.279, 8.182, 12.616], [13.437, 2.407, 8.376], [4.326, 13.039, 4.361], [6.878, 5.881, 4.616], [9.205, 9.595, 5.58], [7.646, 7.631, 8.504], [12.709, 10.705, 3.812], [11.608, 2.309, 5.294], [7.506, 12.583, 7.062], [8.371, 0.439, 0.32], [9.342, 1.859, 8.639], [14.324, 12.581, 13.22], [2.787, 14.47, 7.741], [7.096, 10.974, 2.086], [7.716, 3.599, 12.857], [10.499, 11.28, 14.336], [11.233, 0.012, 11.218], [1.299, 8.215, 7.995], [5.041, 2.444, 2.022], [8.943, 7.229, 0.301], [2.93, 5.635, 2.808], [10.237, 13.443, 3.581], [11.201, 12.633, 7.215], [11.035, 4.056, 11.131], [1.801, 2.134, 4.822], [9.169, 10.59, 10.142], [5.883, 1.796, 5.998], [4.596, 8.881, 4.341]]}}, "notes_on_the_results": {"why_null": "Values of youngs_modulus_gpa, bulk_modulus_gpa and shear_modulus_gpa that aren't known to be sound are left out."}, "run_times": ["melt and quench on a learned NEP in LAMMPS, and an anneal on PET-MAD-S 1.6, 6 runs (97 to 103 atoms): 997 to 1,131 s each on 4 vCPUs (AMD EPYC).", "r²SCAN+rVV10 relaxation in our DFT code, 6 runs (97 to 103 atoms): 56 to 225 s each on 8 vCPUs (AMD EPYC).", "r²SCAN optical spectrum and HSE06 levels in our DFT code, 6 runs (97 to 103 atoms): 98 to 225 s each on 16 vCPUs (AMD EPYC, Intel Xeon)."]}